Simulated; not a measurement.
{"formula": "CuS", "space_group": "P6_3/mmc", "property": "relaxed structure and ground state", "method": {"name": "r²SCAN", "program": "ABINIT 10.8.3", "in_general": "The crystal is relaxed with density functional theory in ABINIT, a plane-wave PAW code, using r²SCAN, a meta-GGA functional, with spin. DFT starts from a learned potential's guess (PET-MAD or PET-OMat) where that lies near the starting structure, and from the starting structure too where the guess goes far. A few collinear magnetic orders are tried wherever a moment survives, and the relaxation keeps the starting symmetry unless such an order lowers it. All this is at 0 K, for perfectly ordered crystals, without zero-point energy, spin–orbit coupling, a Hubbard U or long-range dispersion forces. ABINIT's PAW files are the JTH set, which was made with PBE."}, "structure": {"cell": {"a": 3.775, "c": 16.375}, "sites": [["Cu", "2c", "1/3", "2/3", 0.25], ["Cu", "4f", "1/3", "2/3", 0.6069], ["S", "2d", "1/3", "2/3", 0.75], ["S", "4e", 0, 0, 0.0643]], "relaxed_in": "r²SCAN", "starting_structure": "a measured one from the Crystallography Open Database", "before_relaxation": {"space_group": "P6_3/mmc", "cell": {"a": 3.796, "c": 16.382}, "sites": [["Cu", "2c", "1/3", "2/3", 0.25], ["Cu", "4f", "1/3", "2/3", 0.6072], ["S", "2d", "1/3", "2/3", 0.75], ["S", "4e", 0, 0, 0.0637]]}}, "values": {"volume_Å3_per_atom": 16.84, "density_g_per_cm3": 4.71, "formation_energy_eV_per_atom": -0.286, "band_gap_eV": 0.0, "magnetic_order": "none"}, "measured": ["Measured at an unlisted temperature: a = 3.796 Å and c = 16.382 Å (Ohmasa et al., Mineralogical Journal, 1977; COD 9009723). The relaxed volume is 1.1% smaller. In the measured cell, the relaxed fractional coordinates put every atom within 0.01 Å of its measured place."], "notes_on_the_results": {"notes": ["Relaxed CuS: space group P6_3/mmc, 12 atoms in the primitive cell, 16.84 Å³ per atom, 4.71 g/cm³", "Neighbours: Cu1 has 3 S at 2.18 Å [CuS₃ trigonal plane]. Cu2 has 4 S (3 at 2.29 and 1 at 2.34 Å) [CuS₄ tetrahedron]. S1 has 5 Cu (3 at 2.18 and 2 at 2.34 Å). S2 has 1 S at 2.11 Å and 3 Cu at 2.29 Å. The shortest Cu–Cu distance is 3.20 Å.", "Formation energy: −0.286 eV per atom, from fcc Cu (space group Fm-3m) and orthorhombic S₈ (space group Fddd).", "Magnetism: no moments. No lower state came from starting with parallel spins.", "Band gap (r²SCAN): none, so it is a metal. Its electrons could fill whole bands, but these overlap the next by at least 1.70 eV. The density of states at the Fermi level, averaged over about 0.1 eV, is 0.28 per eV per atom."]}, "run_times": {"this_calculation": ["ABINIT, r²SCAN single point, 4 runs (12 atoms): from 3.4 min (162 k-points, light settings) to 8.4 min (162 k-points, spin-polarised, light settings) on 16 vCPUs (AMD EPYC), summing to 21 min.", "The learned potential PET-OMat, finite-difference Hessian to precondition DFT's relaxation (12 atoms): 10 s on 4 vCPUs (Intel Xeon).", "ABINIT, r²SCAN relaxation (12 atoms, 128 k-points, 2 steps): 5.3 min on 16 vCPUs (AMD EPYC).", "ABINIT, r²SCAN single point with band energies (12 atoms, 363 k-points, bands at 78 k-points): 7.9 min on 16 vCPUs (AMD EPYC).", "Together these used 9.2 vCPU-hours."]}}